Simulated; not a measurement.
{"formula": "Sc6C3P", "space_group": "P2_1/m", "property": "altermagnetism and spin splitting", "method": {"name": "r²SCAN", "program": "dft", "known_error": "Its classing of a given order agreed with a second analysis for all 137 antiferromagnets in our tests, so it is as sure as the calculated order and structure."}, "caution": "The crystal's structure or ground state is in some doubt; see the notes after the results.", "structure": {"cell": {"a": 9.697, "b": 3.51, "c": 9.738, "beta": 109.59}, "sites": [["Sc", "2e", 0.0485, 0.25, 0.3894], ["Sc", "2e", 0.0865, 0.25, 0.9278], ["Sc", "2e", 0.2655, 0.25, 0.7042], ["Sc", "2e", 0.4443, 0.25, 0.1243], ["Sc", "2e", 0.5909, 0.25, 0.4492], ["Sc", "2e", 0.7626, 0.25, 0.7564], ["C", "2e", 0.0912, 0.25, 0.1578], ["C", "2e", 0.5074, 0.25, 0.6946], ["C", "2e", 0.8305, 0.25, 0.47], ["P", "2e", 0.702, 0.25, 0.0776]], "relaxed_in": "r²SCAN", "starting_structure": "a calculated one from the Alexandria database"}, "values": {"is_altermagnet": false, "largest_spin_moment_within_a_sphere_μB": 0.08}, "ground_state": {"method": "r²SCAN", "program": "dft", "energy_above_hull_meV_per_atom": 64, "magnetic_order": "antiferromagnetic"}, "notes_on_the_results": {"notes": ["In the calculated order, spins are opposed in all of the Sc1–Sc3 pairs at 3.08 Å and in all of the Sc1–Sc1 pairs at 3.16 Å. An element's sites are numbered as they come in the structure. The real crystal's pattern can be another.", "It isn't an altermagnet, since a translation takes one spin's atoms to the other's, which makes the two spins' bands the same at every k-point. None of the orders that were searched is one.", "The remaining notes are on the crystal's structure and ground state.", "DFT often gives a metal weak moments that the real one lacks, so this one's may not be real."]}}